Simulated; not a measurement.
{"formula": "K2ZrBr2Cl4", "space_group": "C2/m", "property": "spin–orbit splittings at the band edges", "method": {"name": "r²SCAN with spin–orbit coupling", "program": "dft", "known_error": "In our tests on 11 semiconductors with no atom heavier than tellurium, r²SCAN's split-off energies were typically 5% under the measured ones (in Carrier and Wei, arXiv:cond-mat/0403409), while its gaps are usually too narrow, and its spin splittings have had only one test against measurement (Sakano et al., arXiv:1205.3005)."}, "notes": ["The bands, and so the gap, were made self-consistent with spin–orbit coupling, with no atom moved.", "The crystal has an inversion, which with time reversal keeps every level twofold, so no band's spins are split.", "Coordinates of k are in the reciprocal axes of the conventional cell.", "The remaining notes are on the crystal's structure and ground state.", "The gap of a halide in r²SCAN+rVV10 is typically 25 to 35% too narrow, by our tests."], "structure": {"cell": {"a": 12.543, "b": 7.05, "c": 7.221, "beta": 125.03}, "sites": [["K", "4i", 0.2465, 0, 0.7728], ["Zr", "2a", 0, 0, 0], ["Br", "4i", 0.2514, 0, 0.3231], ["Cl", "8j", 0.036, 0.2457, 0.798]], "relaxed_in": "r²SCAN+rVV10", "starting_structure": "a calculated one, made by putting other elements into a structure from the Materials Project or the Crystallography Open Database and relaxing it with the learned potential PET-OMat"}, "values": {"r²SCAN_gap_without_the_coupling_eV": 3.69, "r²SCAN_gap_with_the_coupling_eV": 3.57, "valence_top_at": "near k = (0.04, 0, −0.16)", "conduction_bottom_at": "Γ", "valence_spin_splitting_meV": 0, "valence_spin_splitting_coefficient_α_eV_Å": 0, "conduction_spin_splitting_meV": 0, "conduction_spin_splitting_coefficient_α_eV_Å": 0}, "ground_state": {"method": "r²SCAN+rVV10", "program": "dft", "energy_above_hull_meV_per_atom": 7, "magnetic_order": "none"}, "notes_on_the_results": {"notes": ["Without the coupling, neither edge is a threefold level that lies clear of the other bands, so no split-off energy is given."]}, "run_times": {"this_property": ["r²SCAN single point, 2 runs (9 atoms): 6 s (48 k-points) and 13 s (144 k-points) on 4 vCPUs (AMD EPYC).", "r²SCAN single point with band energies, 3 runs (9 atoms, 48 k-points): from 8 s (bands at 10 k-points) to 17 s (bands at 78 k-points) on 4 vCPUs (AMD EPYC), summing to 35 s.", "r²SCAN+SOC single point with band energies (9 atoms, 48 k-points, with a search for the band edges over many further k-points): 8 s on 16 vCPUs (AMD EPYC).", "Together these used 5.7 vCPU-minutes."]}}